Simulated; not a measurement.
{"formula": "WMoSeS3", "space_group": "P3m1", "property": "Bader charges", "method": {"name": "r²SCAN+rVV10, with Bader's analysis of the density", "program": "our DFT code", "known_error": "In our tests on over 100 crystals, our DFT code's and VASP's mean charges of an element differed by 0.01 e in the median, and by about 0.3 e at most, in perchlorates, where our DFT code's match a calculation with all the electrons."}, "notes": ["Sites are numbered by element in the order of the structure's list, and are given only where an element's atoms differ by 0.05 e or more.", "A Bader charge is not an oxidation state: in a salt it's usually smaller, and in an alloy it also counts how the atoms share the space.", "Our own script averages the atoms' charges, and gives any maximum of the density on a bond between two like atoms of a non-metal or metalloid to those atoms.", "The values leave out spin–orbit coupling."], "caution": "The crystal's structure or ground state is in some doubt; see the notes after the results.", "structure": {"cell": {"a": 3.201, "c": 25.276}, "sites": [["W", "1a", 0, 0, 0], ["W", "1b", "1/3", "2/3", 0.2461], ["Mo", "1a", 0, 0, 0.4917], ["Mo", "1b", "1/3", "2/3", 0.7455], ["Se", "1a", 0, 0, 0.6784], ["Se", "1a", 0, 0, 0.8125], ["S", "1a", 0, 0, 0.1847], ["S", "1a", 0, 0, 0.3075], ["S", "1b", "1/3", "2/3", 0.0614], ["S", "1b", "1/3", "2/3", 0.4305], ["S", "1b", "1/3", "2/3", 0.5529], ["S", "1b", "1/3", "2/3", 0.9386]], "relaxed_in": "r²SCAN+rVV10", "starting_structure": "a calculated one from the Alexandria database"}, "values": {"mean_charges_e": {"W": 1.47, "Mo": 1.17, "Se": -0.5, "S": -0.71}, "charges_of_unlike_sites_e": {"Mo1": 1.32, "Mo2": 1.02, "S1": -0.73, "S2": -0.73, "S3": -0.73, "S4": -0.66, "S5": -0.67, "S6": -0.74}, "mean_basin_volumes_Å3": {"W": 12.8, "Mo": 12.9, "Se": 22.9, "S": 21.2}}, "ground_state": {"method": "r²SCAN+rVV10", "program": "our DFT code", "energy_above_hull_meV_per_atom": 10, "magnetic_order": "none"}, "notes_on_the_results": {"notes": ["The remaining notes are on the crystal's structure and ground state.", "At its size, the gap in r²SCAN+rVV10 is typically 20 to 40% too narrow, by our tests, and can be under half the real one."]}, "run_times": {"this_property": ["Our DFT code, r²SCAN+rVV10 single point with Bader charges (12 atoms, 225 k-points): 46 s on 4 vCPUs (AMD EPYC)."]}}